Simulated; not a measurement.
{"formula": "LaGaO3", "space_group": "Pnma", "property": "relaxed structure and ground state", "method": {"name": "r²SCAN+D4", "program": "dft", "in_general": "The crystal is relaxed with density functional theory in a plane-wave PAW code, using r²SCAN+D4, with spin. That is r²SCAN, a meta-GGA functional, with the D4 correction for dispersion forces. DFT starts from a learned potential's guess (PET-MAD or PET-OMat) where that lies near the starting structure, and from the starting structure too where the guess goes far. A few collinear magnetic orders are tried wherever a moment survives, and the relaxation keeps the starting symmetry unless such an order lowers it. All this is at 0 K, for perfectly ordered crystals, without zero-point energy, spin–orbit coupling or a Hubbard U. D4 adds an attraction between pairs of atoms, whose strength goes by their elements, their numbers of neighbours and their estimated charges, and a term for triples. For many elements the pairs' strength can change abruptly with the number of neighbours, which put steps of up to 40 meV per atom in the energies of their measured crystals as we scaled the cells. Such steps turned up with Be, Na, Mg, K, Ca, Cr, Mn, Fe, Co, Ni, Rb, Sr, Tc, Ru, Pd, In, Sn, Cs, Ba, Eu, Re, Os, Tl and Pb, though seldom with some of them. Smaller ones, of up to about 7 meV per atom, also turned up with some of the other elements, most often Mo and W."}, "structure": {"cell": {"a": 5.485, "b": 7.76, "c": 5.511}, "sites": [["La", "4c", 0.0196, 0.25, 0.4948], ["Ga", "4a", 0, 0, 0], ["O", "4c", -0.0082, 0.25, 0.9307], ["O", "8d", 0.2269, 0.5371, 0.7274]], "relaxed_in": "r²SCAN+D4", "starting_structure": "a measured one from the Crystallography Open Database", "before_relaxation": {"space_group": "Pnma", "cell": {"a": 5.49, "b": 7.771, "c": 5.523}, "sites": [["La", "4c", 0.0175, 0.25, 0.4964], ["Ga", "4a", 0, 0, 0], ["O", "4c", 0.005, 0.25, 0.9335], ["O", "8d", 0.219, 0.5371, 0.72]]}}, "values": {"volume_Å3_per_atom": 11.73, "density_g_per_cm3": 7.27, "formation_energy_eV_per_atom": -3.028, "band_gap_eV": 4.47, "least_direct_gap_eV": 4.58, "magnetic_order": "none"}, "measured": ["Measured at an unlisted temperature: a = 5.490 Å, b = 7.771 Å and c = 5.523 Å (Vasylechko et al., Materials Research Bulletin 35, 333, 2000; COD 1526869). The relaxed volume is 0.5% smaller. In the measured cell, the relaxed fractional coordinates put every atom within 0.08 Å of its measured place."], "notes_on_the_results": {"notes": ["Relaxed LaGaO₃: space group Pnma, 20 atoms in the primitive cell, 11.73 Å³ per atom, 7.27 g/cm³", "Neighbours: La has 9 O at 2.41 to 2.92 Å [3 more O at 3.11 to 3.14 Å]. Ga has 6 O (4 at 1.97 and 2 at 1.98 Å) [GaO₆ octahedron]. O1 has 2 Ga at 1.98 Å (158° apart) and 3 La (1 at 2.41, 1 at 2.62 and 1 at 2.92 Å). O2 has 2 Ga at 1.97 Å (160° apart) and 3 La (1 at 2.46, 1 at 2.61 and 1 at 2.81 Å). The shortest La–Ga distance is 3.27 Å, La–La 3.85 Å and Ga–Ga 3.88 Å.", "Formation energy: −3.028 eV per atom, from double hcp La (space group P6_3/mmc), α-Ga (space group Cmce) and O₂ molecules.", "Magnetism: no moments survive from a start with parallel spins.", "Band gap (r²SCAN+D4): 4.47 eV, indirect, from the zone-boundary point k = (0.5, 0, 0.5) to Γ. The least direct gap is 4.58 eV, at Γ. Here k is in the reciprocal axes of the conventional cell."]}, "run_times": {"this_calculation": ["r²SCAN+D4 single point, 2 runs (20 atoms): 16 s (180 k-points) and 20 s (36 k-points, spin-polarised) on 4 vCPUs (AMD EPYC).", "r²SCAN+D4 relaxation (20 atoms, 36 k-points, 6 steps): 32 s on 4 vCPUs (AMD EPYC).", "r²SCAN+D4 single point with band energies (20 atoms, 36 k-points, bands at 71 k-points): 9 s on 16 vCPUs (Intel Xeon).", "r²SCAN+D4 single point with band energies (20 atoms, 36 k-points, bands at 19 k-points): 9 s on 4 vCPUs (AMD EPYC).", "Together these used 7.5 vCPU-minutes."]}}